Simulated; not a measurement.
{"formula": "ScPtAu2", "space_group": "P4mm", "property": "plasma frequency and Fermi velocity", "method": {"name": "r²SCAN", "program": "The DFT code and BoltzTraP2 26.3.1", "known_error": "In our tests on 28 metals, its plasma frequencies missed the measured ones by 13% in the median and were mostly too high, most of all in the magnets Fe and FeSn, at 1.7 and 2.6 times the measured."}, "notes": ["BoltzTraP2 interpolated the bands from 252 irreducible k-points. The sums over the Fermi surface are at 300 K, without spin–orbit coupling. The plasma frequency is Drude's, unscreened. All electrons are taken to have one mean free path λ, which isn't calculated. Correlations that make electrons heavier are left out."], "values": {"plasma_frequency_eV": 5.08, "rms_fermi_velocity_1e5_m_per_s": 8.17, "resistivity_times_mean_free_path_1e-16_ohm_m2": 15.9, "lowest_plasma_frequency_eV": 4.36, "highest_plasma_frequency_eV": 5.4, "resistivity_times_mean_free_path_along_best_axis_1e-16_ohm_m2": 14.2, "resistivity_times_mean_free_path_along_worst_axis_1e-16_ohm_m2": 21.0}, "structure": {"cell": {"a": 3.527, "c": 5.649}, "sites": [["Sc", "1a", 0, 0, 0], ["Pt", "1b", 0.5, 0.5, 0.2281], ["Au", "1a", 0, 0, 0.4886], ["Au", "1b", 0.5, 0.5, 0.7304]], "relaxed_in": "r²SCAN", "starting_structure": "a calculated one from the Alexandria database"}, "ground_state": {"method": "r²SCAN", "program": "dft", "energy_above_hull_meV_per_atom": 68, "magnetic_order": "none"}, "notes_on_the_results": {"notes": ["The plasma frequency is 5.40 eV in the ab plane and 4.36 along c, with a root mean square of 5.08. On their own k-mesh, these sums have 0.26 states per eV and atom at the Fermi level.", "The resistivity times λ is 14.2 × 10⁻¹⁶ Ω m² in the ab plane and 21.0 along c, with a harmonic mean of 15.9."]}, "run_times": {"this_property": ["r²SCAN single point with band energies, 3 runs (4 atoms, 640 k-points): from 18 s (bands at 108 k-points) to 21 s (bands at 252 k-points) on 4 vCPUs (Intel Xeon), summing to 58 s.", "BoltzTraP2, band interpolation and Boltzmann transport, 2 runs (4 atoms, 2 bands): 6 s (108 irreducible k-points) and 6 s (252 irreducible k-points) on 4 vCPUs (Intel Xeon).", "Together these used 4.7 vCPU-minutes."]}}